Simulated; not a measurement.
{"formula": "MgTa2Ru3", "space_group": "P4/mmm", "property": "Mössbauer parameters", "of": {"nucleus": "99Ru"}, "method": {"name": "r²SCAN", "program": "dft", "known_error": "In our tests its isomer shifts missed 11 measured ones by 0.06 mm/s on average, of a range of 1.9."}, "notes": ["The parameters are for atoms at rest. Velocities are for the γ ray of 89.4 keV. The coupling is eQVzz, for the excited level's tabulated quadrupole moment Q of +231 mb (Stone, IAEA, INDC(NDS)-0833, 2021). A site's number counts its element's sites in the structure's order.", "The isomer shift is against Ru metal, from the density at the nucleus by a straight line that is fitted to the measured shifts of 11 sites. Four of those are complex ions, which we calculated in salts of our own choice. We haven't compared this nucleus's calculated couplings with measured ones.", "Spin–orbit coupling is left out, which can move the gradients at and beside Ta. In our tests it moved some heavy elements' by next to nothing, and Bi's in Bi₂Se₃ by over half."], "values": {"sites": {"Ru1": {"isomer_shift_mm_per_s": -0.06, "quadrupole_coupling_mm_per_s": -0.33, "Vzz_1e21_V_per_m2": -4.26, "asymmetry": 0, "Vzz_axis": "along c (towards a neighbouring Ru)"}, "Ru2": {"isomer_shift_mm_per_s": -0.16, "quadrupole_coupling_mm_per_s": -0.15, "Vzz_1e21_V_per_m2": -1.88, "asymmetry": 0, "Vzz_axis": "along c"}}, "mean_isomer_shift_mm_per_s": -0.13}, "structure": {"cell": {"a": 3.15, "c": 9.433}, "sites": [["Mg", "1a", 0, 0, 0], ["Ta", "2g", 0, 0, 0.3254], ["Ru", "1d", 0.5, 0.5, 0.5], ["Ru", "2h", 0.5, 0.5, 0.1794]], "relaxed_in": "r²SCAN", "starting_structure": "a calculated one from the Alexandria database"}, "ground_state": {"method": "r²SCAN", "program": "dft", "energy_above_hull_meV_per_atom": 0, "magnetic_order": "none"}, "notes_on_the_results": {"notes": ["By Löwdin's projections, Ru1's d orbitals hold 7.34 electrons, and dxy + dx²−y² − (dxz + dyz)/2 − dz² is +0.03, with z along the axis of Vzz; Ru2's d orbitals hold 7.56 electrons, and dxy + dx²−y² − (dxz + dyz)/2 − dz² is −0.07, with z along the axis of Vzz. These counts move charge from anions to cations, so they compare only between sites with like neighbours, and to about 0.03 electron. A positive imbalance makes Vzz more positive, but uneven p orbitals, which aren't counted, often outweigh it."]}, "run_times": {"this_property": ["r²SCAN single point with electric field gradients (6 atoms, 3,888 k-points): 9 s on 16 vCPUs (AMD EPYC).", "r²SCAN single point with electric field gradients (6 atoms, 1,960 k-points): 19 s on 4 vCPUs (AMD EPYC).", "r²SCAN single point (6 atoms, 968 k-points): 16 s on 4 vCPUs (AMD EPYC).", "Together these used 4.7 vCPU-minutes."]}}